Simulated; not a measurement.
{"formula": "AgZnInSe3", "space_group": "Cm", "property": "surface energy and band edges", "of": {"face": "(0 1 0)", "termination": "AgZnInSe3, with AgZnInSe3 at 2.07 Å beneath it as cut"}, "method": {"name": "r²SCAN+rVV10 on a slab, with HSE06 for the band edges that are marked so", "program": "dft", "known_error": "In our tests on ten faces, ionisation energies were on average 0.4 eV off in HSE06 and 0.8 in r²SCAN, and up to 1.1 and 1.7 too low (MgO), and seven faces' affinities 0.3 and 0.4 eV off on average, and up to 0.9 and 1.2; the surface energy is untested."}, "notes": ["The cut breaks 2.7 Ag–Se (2.62 Å), 2.7 In–Se (2.63 Å) and 2.7 Zn–Se (2.46 Å) bonds per nm², for the two new faces together.", "The slab is bare and stoichiometric. A learned potential (PET-OMat) chose its cut and starting positions, from which r²SCAN+rVV10 relaxed it, with its middle held. A reconstruction may have been missed.", "The remaining notes are on the crystal's structure and ground state.", "r²SCAN+rVV10 puts Cu's and Ag's filled d levels too high, so such a compound's gap is typically 0.6 to 1.1 eV too narrow, and can close."], "values": {"surface_energy_J_per_m2": 0.46, "ionisation_energy_eV": 5.28, "electron_affinity_eV": 4.91, "ionisation_energy_hse06_eV": 5.63, "electron_affinity_hse06_eV": 4.68, "gap_at_face_eV": 0.37, "tensile_surface_stress_averaged_over_directions_N_per_m": 0.5, "outer_atoms_move_out_from_slab_middle_A": {"Ag": -0.6, "Zn": -0.6, "In": -0.49, "Se": {"least": 0.07, "greatest": 0.47}}}, "structure": {"cell": {"a": 13.861, "b": 4.132, "c": 5.985, "beta": 115.6}, "sites": [["Ag", "2a", 0, 0, 0], ["Zn", "2a", 0.3405, 0, 0.3465], ["In", "2a", 0.6696, 0, 0.6629], ["Se", "2a", 0.1792, 0, 0.9424], ["Se", "2a", 0.496, 0, 0.2661], ["Se", "2a", 0.8344, 0, 0.5642]], "relaxed_in": "r²SCAN+rVV10", "starting_structure": "a calculated one, made by putting other elements into a structure from the Materials Project or the Crystallography Open Database and relaxing it with the learned potential PET-OMat", "slab": {"atoms": 48, "thickness_A": 16.5, "surface_cell": {"a": 5.98, "b": 12.5, "gamma": 90.0}}}, "ground_state": {"method": "r²SCAN+rVV10", "program": "dft", "energy_above_hull_meV_per_atom": 18, "magnetic_order": "none"}, "run_times": {"this_property": ["The learned potential PET-OMat, first guess at the structure, which DFT may not use (6 atoms): 10 s on 4 vCPUs (Intel Xeon).", "The learned potential PET-OMat, screening and relaxations of candidate slabs, 5 runs (at most 128 atoms): from 32 s (1 face) to 3.4 min (15 faces) on 16 vCPUs (AMD EPYC), summing to 6.5 min.", "r²SCAN+rVV10 relaxation in a fixed cell (30 atoms, 8 k-points, cell with vacuum, 6 steps): 5 s on one H100 GPU.", "r²SCAN+rVV10 relaxation in a fixed cell (48 atoms, 8 k-points, cell with vacuum, 6 steps): 88 s on 16 vCPUs (AMD EPYC).", "r²SCAN+rVV10 single point, 5 runs: from 25 s (6 atoms, 204 k-points) to 78 s (30 atoms, 15 k-points, cell with vacuum) on 4 vCPUs, summing to 3.2 min.", "r²SCAN+rVV10 single point, 17 runs: from 16 s (30 atoms, 6 k-points, cell with vacuum) to 5.5 min (48 atoms, 56 k-points, cell with vacuum) on 16 vCPUs (AMD EPYC), summing to 28 min.", "r²SCAN+rVV10 single point with band energies (48 atoms, 15 k-points, bands at 22 k-points, cell with vacuum): 2.4 min on 16 vCPUs (AMD EPYC).", "r²SCAN+rVV10 single point with band energies, 2 runs (6 atoms, 135 k-points, bands at 1 k-point): 11 to 14 s each on 4 vCPUs (AMD EPYC).", "HSE06 single point with band energies (6 atoms, 135 k-points, bands at 1 k-point): 40 s on 16 vCPUs (AMD EPYC).", "HSE06 single point, 2 runs: 59 s (6 atoms, 135 k-points) and 13 min (30 atoms, 6 k-points, cell with vacuum) on 16 vCPUs (AMD EPYC).", "Together these used 14 vCPU-hours and 5 s of an H100.", "These runs were for 6 cuts of its faces together."]}}